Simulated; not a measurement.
{"formula": "Ta6VPd", "space_group": "I4/mmm", "property": "electric field gradients and quadrupole couplings", "method": {"name": "r²SCAN", "program": "our DFT code", "known_error": "In our tests on 74 crystals, none a known magnet or with a U, 83 quadrupole couplings lay typically 10% from the measured ones, but small ones can be far off, and in four salts with nearly degenerate d orbitals Fe's Mössbauer splittings were mostly 1.6 to 3 times too large."}, "notes": ["The gradients are for atoms at rest. Vzz is the tensor's principal value of largest size. A coupling is the size of eQVzz/h, for the isotope's tabulated quadrupole moment Q (Stone, IAEA, INDC(NDS)-0833, 2021). A site's number counts its element's sites in the structure's order.", "Spin–orbit coupling is left out, which can move the gradients at and beside Ta. In our tests it moved some heavy elements' by next to nothing, and Bi's in Bi₂Se₃ by over half.", "The gradient at Pd is what is left of large parts that cancel. In our repeats of gradients over 0.3 × 10²¹ V/m² that passed our other checks, our DFT code's and VASP's sizes differed by over a quarter at 3 of 36 sites of Pd and 12 of 55 of Pt.", "The gradients are those of the magnetic state, whose order, uneven filling of the orbitals or slight distortion can give a site a gradient or an asymmetry that the structure's symmetry forbids. Where it makes a site's atoms differ, the largest is given. An NQR line leaves out the hyperfine field of that order, which would split it."], "caution": "Some of these results are doubtful; see the notes after them.", "values": {"sites": {"Ta1": {"Vzz_1e21_V_per_m2": 13.3, "asymmetry": 0.01, "isotope": "181Ta", "quadrupole_coupling_size_MHz": 1018, "highest_NQR_line_MHz": 218}, "Ta2": {"Vzz_1e21_V_per_m2": 2.82, "asymmetry": 0.7, "isotope": "181Ta", "quadrupole_coupling_size_MHz": 216, "highest_NQR_line_MHz": 43.9}, "V": {"Vzz_1e21_V_per_m2": -6.73, "asymmetry": 0.04, "Vzz_axis": "along c", "isotope": "51V", "quadrupole_coupling_size_MHz": 8.46, "highest_NQR_line_MHz": 1.81}, "Pd": {"Vzz_1e21_V_per_m2": -1.41, "asymmetry": 0.03, "isotope": "105Pd", "quadrupole_coupling_size_MHz": 22.5, "highest_NQR_line_MHz": 6.76}}}, "structure": {"cell": {"a": 4.584, "c": 12.991}, "sites": [["Ta", "4e", 0, 0, 0.2453], ["Ta", "8g", 0, 0.5, 0.1227], ["V", "2a", 0, 0, 0], ["Pd", "2b", 0, 0, 0.5]], "relaxed_in": "r²SCAN", "starting_structure": "a calculated one from the Alexandria database"}, "ground_state": {"method": "r²SCAN", "program": "our DFT code", "energy_above_hull_meV_per_atom": 71, "magnetic_order": "antiferromagnetic"}, "notes_on_the_results": {"notes": ["By Löwdin's projections, V's d orbitals hold 4.00 electrons, and dxy + dx²−y² − (dxz + dyz)/2 − dz² is 0.00, with z along the axis of Vzz. These counts move charge from anions to cations, so they compare only between sites with like neighbours, and to about 0.03 electron. A positive imbalance makes Vzz more positive, but uneven p orbitals, which aren't counted, often outweigh it.", "At Ta1, Ta2 and Pd, a coarser mesh of k-points may change the gradient by up to a quarter, or by 0.04 × 10²¹ V/m² where it is small.", "The remaining notes are on the crystal's structure and ground state.", "Only some starts reach its moments, and DFT often gives such a metal moments that the real one lacks, so this one's may not be real."]}, "run_times": {"this_property": ["Our DFT code, r²SCAN single point with electric field gradients, 2 runs (16 atoms, spin-polarised): 34 s (320 k-points) and 47 s (720 k-points) on 16 vCPUs (AMD EPYC).", "Our DFT code, r²SCAN single point (16 atoms, 400 k-points, spin-polarised): 50 s on 16 vCPUs (AMD EPYC).", "Together these used 35 vCPU-minutes."]}}